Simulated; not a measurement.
{"step": "Al(Me-amd)(C2H5)2* → Al(Me-amd)(C2H5)* + C2H5*", "abbreviations": {"Me-amd": "N,N'-dimethylacetamidinate, C4H9N2"}, "face": "RuAl(100)", "about": "Part of a network of reactions for the thermal atomic layer deposition of RuAl on itself. The slab was cut from the crystal at rev-vdW-DF2's lattice (a = 2.993 Å), and is 8.8 Å thick, with its lowest 57% of atoms held and Al outermost. In rev-vdW-DF2 it had the lowest surface energy of 8 endings of 5 low-index faces that aren't polar, each in its smallest cell, at chemical potentials midway between those of the film's equilibria with its two neighbouring solids. In rev-vdW-DF2's tests of this slab with Cl, CO and an adatom, a finer k-mesh than the energies' moved an energy of adsorption by up to 0.02 eV (0.9%), a wider cell (where the site was the same) by 0.02 eV (0.9%), and more held layers by 0.02 eV (1.2%), where the percentages are of those energies' mean size.", "method": "Plane-wave PAW DFT in our DFT code. rev-vdW-DF2 made the structures and vibrations, from starts that learned potentials proposed, and r²SCAN+rVV10, optB88-vdW and RPBE are single points on those structures. optB88-vdW is close kin to rev-vdW-DF2, so their agreement shows little, and RPBE has no dispersion, so it binds large fragments too weakly. A star marks what is adsorbed. Each fragment is alone in its cell on a clean face, where a film that grows is crowded and rough. Energies are electronic, with no zero-point energy unless they say so. The slab is Al72Ru54, with its lowest 72 atoms held, in a cell of 1.61 nm² by 27.5 Å, with a dipole correction. Its k-mesh is 2×2 shifted for structures and 3×3 for energies, which are extrapolated from a Gaussian smearing of 0.2 eV. Each energy had a search for lower electronic states. rev-vdW-DF2's also tested for a magnet, and the other methods have spin only where it found one. Wavenumbers are with the slab held still, so by the reduced mass the stretch of a bond to one of its atoms is too low, by up to about half where that atom is much the lighter. Reactants and products are each at their lowest found, and apart, from runs that aren't among those timed here. Free molecules and solids were relaxed in rev-vdW-DF2 too, in cells and meshes of their own, and each method has one cutoff for them and the slab. Atoms count as bonded within 1.22 times the sum of their covalent radii plus 0.1 Å, and hollows of different stacking aren't told apart.", "search": "The learned potential PET-MAD began 18 scans and 40 guesses with the bonds half made, and refined the lowest, which it also tried at 24 other places. Another learned potential climbed from 32 copies of the lowest tops. DFT tried 3 of the lowest paths, and a lower one may exist. Moves between sites and conformers are taken to be faster than the step. One calculator jumped between all these structures, which is the likely cause of any warning on its trajectory's energy.", "known_errors": ["Against 15 barriers of small molecules on Ru, Rh, Ir and NiAl, derived from measurements (three are those of functionals that match molecular beams, one of them RPBE), the mean absolute error was 0.41 eV (46% of the mean size) in rev-vdW-DF2, 0.50 (55%) in r²SCAN+rVV10, 0.35 (39%) in optB88-vdW and 0.16 (18%) in RPBE. On average rev-vdW-DF2 put the 7 from the gas 0.56 eV (77%) too low, the 5 splittings on the surface 0.29 eV (31%) too low and the 3 recombinations 0.28 eV (22%) too high. In rev-vdW-DF2, 29 differences between them of over 0.2 eV (0.87 on average) were 58% off, and 86% had the right sign. So rev-vdW-DF2 missed our pass mark (0.2 eV and 25%, with differences under 50% off and 85% right in sign). RPBE met it. Trends between faces are barely tested. No measured case had a halogen, a precursor or a large ligand, or was on Mo or a silicide.", "In all 26 whole reactions that were checked against tabulated enthalpies (of metal halides, carbonyls and RuO₄), all four methods put the way from the gaseous precursor to the film too far uphill, by a mean 1.6 to 1.9 eV a molecule (47% to 57% of the mean size). Their spread doesn't show this error, and how it's shared among the steps is unknown.", "A random 162 steps were searched again on PET-MAD alone, about three times as hard and from another seed. In rev-vdW-DF2 its top was over 0.1 eV lower (about 14% of a typical barrier) in 24, and that much higher in 11. Only 10 of the lower ones were converged saddles that lead to the products, and those were at most 0.5 eV lower.", "As a test of the program alone, VASP made r²SCAN+rVV10 single points on the same structures for 1099 steps of smaller fragments without spin. Its barriers differed from our DFT code's by a mean 0.004 eV (0.6% of their mean size), and by at most 0.03."], "outcome": "The top is a saddle that was converged on DFT's forces, with a negative curvature along its mode. DFT relaxations from its two sides gave the structures before and after it. Those could stop at 0.05 eV/Å, so either may be a shelf and no true minimum.", "top_above_the_reactants_eV": {"rev-vdW-DF2": 0.71, "r²SCAN+rVV10": 1.05, "optB88-vdW": 0.58, "RPBE": 0.74, "range": "0.47 eV, 61% of their mean size (0.47 eV without RPBE)"}, "top_above_the_free_molecule_eV": {"rev-vdW-DF2": -1.21, "r²SCAN+rVV10": -1.05, "optB88-vdW": -1.38, "RPBE": 0.8, "range": "2.18 eV, 196% of their mean size (0.33 eV without RPBE)", "signs": "differ, but only by RPBE's"}, "reaction_energy_eV": {"rev-vdW-DF2": 0.03, "r²SCAN+rVV10": 0.49, "optB88-vdW": -0.15, "RPBE": -0.3, "range": "0.79 eV, 326% of their mean size (0.64 eV without RPBE)", "signs": "differ"}, "rates": {"about": "By transition-state theory, at kT/h over the highest in free energy of the top and the two sides, with no tunnelling, diffusion or count of equivalent paths. Where two fragments meet, a constant is per site, and is to be multiplied by both coverages. The adsorbate's atoms vibrate harmonically on a rigid slab, with imaginary modes and those under 50 cm⁻¹ raised to that, which understates the entropy of what is loosely bound.", "°C": [200, 300, 400], "forward": {"rev-vdW-DF2_zero_point_change_to_the_top_eV": -0.08, "rev-vdW-DF2_prefactor_over_the_top_at_300_°C_per_s": "1.2e+12", "log10_rate_constant_per_s": {"rev-vdW-DF2": [5.3, 6.5, 7.4], "r²SCAN+rVV10": [1.7, 3.5, 4.8], "optB88-vdW": [6.8, 7.7, 8.4], "RPBE": [5.0, 6.2, 7.1], "range": [5.1, 4.2, 3.6], "range_without_RPBE": [5.1, 4.2, 3.6]}}, "backward": {"rev-vdW-DF2_zero_point_change_to_the_top_eV": 0.0, "rev-vdW-DF2_prefactor_over_the_top_at_300_°C_per_s": "5.7e+11", "log10_rate_constant_per_s": {"rev-vdW-DF2": [4.5, 5.8, 6.7], "r²SCAN+rVV10": [5.8, 6.9, 7.6], "optB88-vdW": [4.1, 5.4, 6.4], "RPBE": [0.7, 2.6, 4.0], "range": [5.1, 4.3, 3.6], "range_without_RPBE": [1.7, 1.5, 1.2]}}, "from_the_gas": {"about": "Of an ideal gas that is trapped at every collision, and then either leaves or takes this step, on 15 sites a nm².", "collisions_per_site_and_s_at_10_Pa": [6200.0, 5600.0, 5200.0], "log10_chance_per_collision": {"rev-vdW-DF2": [0.0, 0.0, -0.6], "r²SCAN+rVV10": [0.0, -0.5, -1.7], "optB88-vdW": [0.0, 0.0, -0.1], "RPBE": [-18.2, -16.7, -15.6], "range": [18.2, 16.7, 15.5], "range_without_RPBE": [0.0, 0.5, 1.6]}}}, "in_rev-vdW-DF2": {"apart": {"Al(Me-amd)(C2H5)2*": "Al to 4 Al and 1 Ru; C to 1 Al; N to 1 Al (×2)", "Al(Me-amd)(C2H5)*": "Al to 3 Al; N to 1 Al (×2); C to 1 Al", "C2H5*": "C to 1 Al"}, "along_the_path": {"before": {"eV_against_the_top_on_the_structures_mesh": -0.38, "parting_Al1–C9_Å": 2.42, "bonded": "Al to 4 Al and 1 Ru; C to 1 Al (×2); N to 2 Al; N to 1 Al"}, "top": {"eV_against_the_top_on_the_structures_mesh": 0.0, "parting_Al1–C9_Å": 3.53, "bonded": "Al to 2 Al and 1 Ru; C to 1 Al (×2); N to 1 Al (×2)"}, "after": {"eV_against_the_top_on_the_structures_mesh": -0.74, "parting_Al1–C9_Å": 4.42, "bonded": "Al to 2 Al; C to 1 Al (×2); N to 1 Al (×2)"}}, "at_the_top": {"bonds_to_the_slab_Å": {"Al1–Al(s)": [2.56, 2.67], "Al1–Ru(s)": [2.94], "C9–Al(s)": [2.04], "N20–Al(s)": [2.07], "C21–Al(s)": [2.11], "N26–Al(s)": [2.01]}, "own_bonds_Å": {"Al1–C2": 1.99, "C2–C5": 1.53, "C9–C12": 1.53, "Al1–N20": 2.25, "C16–N20": 1.48, "N20–C21": 1.55, "C21–C22": 1.52, "Al1–N26": 1.9, "C21–N26": 1.54, "N26–C27": 1.47}, "bader_charge_e": -2.09, "bader_charges_e": {"Al1": 1.87, "C2": -0.64, "C5": 0.01, "C9": -0.61, "C12": 0.01, "C16": 0.29, "N20": -1.37, "C21": -0.07, "C22": 0.02, "N26": -1.53, "C27": 0.32}, "work_function_eV": {"clean": 3.39, "with_it": 3.35}, "d_band_centre_of_the_bonded_atoms_when_clean_eV": -1.23, "largest_move_of_a_slab_atom_Å": 0.45, "wavenumbers_cm-1": "29i 67 81 93 96 114 120 121 140 153 169 180 196 220 225 230 234 253 268 284 298 319 338 355 369 421 441 466 537 555 584 605 620 695 749 874 900 909 926 976 980 992 1019 1039 1061 1086 1094 1100 1129 1143 1160 1168 1209 1217 1338 1341 1344 1383 1385 1393 1399 1419 1422 1427 1439 1440 1441 1443 1448 1454 1459 2834 2864 2884 2890 2891 2899 2908 2911 2920 2937 2945 2947 2949 2950 2962 2967 2973 2995 3002", "structure_Å": "Al1 0.00 0.00 1.94; C2 -1.22 0.02 3.51; H3 -0.75 0.66 4.28; H4 -1.25 -1.00 3.94; C5 -2.65 0.50 3.24; H6 -3.17 -0.19 2.55; H7 -3.27 0.55 4.15; H8 -2.67 1.50 2.78; C9 -0.59 3.45 2.42; H10 -0.25 2.54 2.95; H11 -1.64 3.58 2.75; C12 0.24 4.63 2.94; H13 1.29 4.59 2.58; H14 0.29 4.69 4.04; H15 -0.17 5.59 2.58; C16 0.82 -2.72 3.03; H17 -0.14 -3.22 2.83; H18 1.56 -3.51 3.24; H19 0.70 -2.12 3.95; N20 1.18 -1.92 1.84; C21 2.44 -1.03 1.97; C22 3.29 -1.39 3.18; H23 3.64 -2.43 3.08; H24 4.18 -0.75 3.22; H25 2.77 -1.30 4.15; N26 1.86 0.39 2.05; C27 2.52 1.35 2.94; H28 3.58 1.49 2.66; H29 2.48 1.03 4.00; H30 2.01 2.32 2.86; Ru(s) -0.57 0.92 -0.80; Al(s) 1.70 1.01 0.13; Al(s) -0.66 -1.36 -0.13; Al(s) -0.61 3.14 0.41; Al(s) 1.43 -3.08 0.15; Al(s) 3.51 -1.15 0.15"}}, "notes": ["Whatever has over nine atoms other than H is in a wider cell than the rest. Each energy is taken against its own cell's clean slab.", "No barrier was sought between the gas and its adsorbed state."], "run_times": ["a search for a fragment's poses with the learned potential PET-MAD (156 atoms): 3,358 s on 16 vCPUs (Intel Xeon).", "a search for a step's saddles with the learned potential PET-MAD (156 atoms): 3,022 s on 16 vCPUs (Intel Xeon).", "rev-vdW-DF2 search for a saddle and its ends in our DFT code, with the learned potential PET-MAD choosing the steps, 2 runs (156 atoms): 1,193 to 1,316 s each on 16 vCPUs (AMD EPYC, Intel Xeon).", "rev-vdW-DF2 relaxation of a slab in our DFT code (126 atoms): 84 s on 16 vCPUs (AMD EPYC).", "rev-vdW-DF2 single point on a slab in our DFT code, with a search for lower electronic states, 3 runs (126 to 156 atoms): 52 to 442 s each on 16 vCPUs (AMD EPYC).", "r²SCAN+rVV10 single point on a slab in our DFT code, with a search for lower electronic states, 2 runs (126 to 156 atoms): 322 to 325 s each on 16 vCPUs (AMD EPYC).", "optB88-vdW single point on a slab in our DFT code, with a search for lower electronic states, 2 runs (126 to 156 atoms): 91 to 117 s each on 16 vCPUs (AMD EPYC, Intel Xeon).", "RPBE single point on a slab in our DFT code, with a search for lower electronic states, 2 runs (126 to 156 atoms): 63 to 71 s each on 16 vCPUs (AMD EPYC).", "searches for saddles and their ends with a learned potential, and not DFT (156 atoms): 28 s on one shared H100.", "rev-vdW-DF2 force constants of an adsorbate by finite differences in our DFT code, 5 runs (156 atoms): 940 to 4,302 s each on 16 vCPUs (AMD EPYC, Intel Xeon)."]}